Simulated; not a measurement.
{"formula": "ScRhIr6", "space_group": "Fm-3m", "property": "optical response and colour of a metal", "method": {"name": "r²SCAN", "program": "dft", "known_error": "In our tests on 21 metals, its reflectance near 633 nm missed the measured one by 4 percentage points in the median, but by 19 to 28 in copper, TiN and AuAl₂, and in an earlier test by 38 in VN."}, "notes": ["The spectrum is that of independent particles, without local fields or spin–orbit coupling. The free electrons' damping isn't calculated, but taken as 0.1 eV. The transitions between bands are smeared by 0.1 eV, and their lifetimes, which would smooth peaks and dips, are left out.", "A reflectance is a flat surface's at normal incidence, and the colour is that of its mirror reflection in daylight. They and ε are means over polarisations. The film is free-standing and has that mean ε, and the sunlight is AM1.5G. The sphere is far smaller than the wavelength, and a value for a range is a mean over photon energy.", "The lowest plasmon is taken as the first energy at which ε₁ rises through zero with an ε₂ under 2, or under 5 if that zero is sharp."], "values": {"unscreened_plasma_energy_of_free_electrons_eV": 7.02, "lowest_plasmon_eV": null, "interband_onset_eV": null, "reflectance_percent": {"450 nm": 70, "550 nm": 74, "633 nm": 74, "650 nm": 74}, "permittivity_at_633_nm": {"ε1": -22, "ε2": 33}, "interband_ε2": {"0.5 eV": 172, "0.75 eV": 113, "1 eV": 60, "1.25 eV": 54, "1.5 eV": 41, "2 eV": 32, "3 eV": 13, "5 eV": 8.9}, "plasmonic_quality_−ε1/ε2_at_633_nm": 0.66, "colour_CIELAB": {"L*": 89, "a*": 0, "b*": 3, "C*": 3}, "sunlight_absorbed_by_an_opaque_piece_percent": 23, "daylight_through_a_10_nm_film_percent": 13, "absorption_of_a_small_sphere_in_water_um2_per_um3": {"400 to 700 nm": 10, "700 to 1350 nm": 2.1}, "mean_interband_ε2_from_800_to_2500_nm": 81}, "structure": {"cell": {"a": 7.741}, "sites": [["Sc", "4a", 0, 0, 0], ["Rh", "4b", 0.5, 0.5, 0.5], ["Ir", "24d", 0, 0.25, 0.25]], "relaxed_in": "r²SCAN", "starting_structure": "a calculated one from the Open Quantum Materials Database"}, "ground_state": {"method": "r²SCAN", "program": "dft", "energy_above_hull_meV_per_atom": 17, "magnetic_order": "none"}, "notes_on_the_results": {"notes": ["The mean ε₁ first rises through zero at 13.02 eV, but with an ε₂ of 2.1 that is too damped to count as a plasmon. With such a loss a zero counts only if its width is under a fifth of its energy, and this one's width is 9.70 eV. The mean ε has no plasmon up to 24 eV.", "The mean ε₂ of the transitions between bands is already over 1 at 0.3 eV, the lowest energy that is looked at, so no onset is given.", "The absorption of a small sphere of it in water has no strong, clear peak between 0.5 and 5 eV, but rises to 57 μm² per μm³ by 5 eV. The sphere's plasmon needs ε₁ near −3.5 and a small ε₂."]}, "run_times": {"this_property": ["r²SCAN single point with independent-particle optics (8 atoms, 8×8×8 k-mesh, 144 bands, k·p interpolation between the k-points): 73 s on 4 vCPUs (AMD EPYC)."]}}